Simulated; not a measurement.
{"formula": "HoZrSb", "space_group": "I4/mmm", "property": "surface energy and work function", "of": {"face": "(1 0 1)", "terminations": ["Sb, with Zr at 0.55 Å beneath it as cut", "Ho, with Zr at 0.72 Å beneath it as cut"]}, "method": {"name": "r²SCAN+rVV10 on a slab", "program": "our DFT code", "known_error": "In our r²SCAN tests on four faces of Fe and Ni, work functions were 0.25 to 1.0 eV too low, and Fe's mean surface energy matched measurement; other magnets' are untested."}, "notes": ["Those differ slightly, which adds to the error of any difference between the runs, and can by itself fail a check.", "The slab was started in the crystal's magnetic order, and no other was tried at the face.", "The surface stress is rough: in our test on one face of a metal, it went from 0.8 to 1.9 N/m with the mesh and the thickness.", "The slab's two sides differ, so its energy and stress are their means, and any pair of numbers is in the order of the terminations.", "The slab is bare and stoichiometric. A learned potential (PET-OMat) chose its cut and starting positions, from which r²SCAN+rVV10 relaxed it, with its middle held. A reconstruction may have been missed, and no other thickness was tried.", "The values leave out spin–orbit coupling.", "The remaining notes are on the crystal's structure and ground state.", "Ho is calculated as trivalent, with its 4f electrons held in the core, so their moment and levels are left out. Its PAW file is pslibrary's, regenerated with an added f projector that was set by agreement with VASP.", "The ground state's values with spin–orbit coupling are our DFT code's without it, plus the changes that VASP finds in r²SCAN, since our DFT code can't add it with our PAW files that hold 4f electrons in the core."], "caution": "The crystal's structure or ground state is in some doubt; see the notes after the results.", "values": {"mean_surface_energy_J_per_m2": 1.61, "work_function_eV": [4.28, 3.49], "mean_tensile_surface_stress_averaged_over_directions_N_per_m": 1.6, "outer_atoms_move_out_from_slab_middle_A": [{"Sb": -0.01}, {"Ho": -0.09}]}, "structure": {"cell": {"a": 4.24, "c": 16.494}, "sites": [["Ho", "4e", 0, 0, 0.1766], ["Zr", "4c", 0, 0.5, 0], ["Sb", "4e", 0, 0, 0.366]], "relaxed_in": "r²SCAN+rVV10", "starting_structure": "a calculated one from the Materials Project", "slab": {"atoms": 18, "thickness_A": 12.3, "surface_cell": {"a": 4.24, "b": 8.77, "gamma": 104.0}}}, "ground_state": {"method": "r²SCAN+rVV10", "program": "our DFT code", "energy_above_hull_meV_per_atom": 0, "magnetic_order_without_4f_moments": "ferromagnetic", "kind_of_order_is_decided_in_this_method": false}, "notes_on_the_results": {"notes": ["The cut breaks 13.9 Ho–Sb (3.08 to 3.12 Å), 5.5 Ho–Ho (3.85 Å), 5.5 Ho–Zr (3.60 Å), 5.5 Zr–Sb (3.06 Å) and 5.5 Zr–Zr (3.00 Å) bonds per nm², for the two new faces together.", "Another cut of this face gives 1.66 J/m², as the mean of its two sides.", "Another cut of this face gives 1.71 J/m².", "The remaining notes are on the crystal's structure and ground state.", "The magnetic order is undecided, since the lowest states are too close to rank with confidence. DFT often gives a metal weak moments, outside its 4f shells, that the real one lacks, so this one's may not be real. In the real crystal, ordered 4f spins can induce such weak moments, and set their order."]}, "run_times": {"this_property": ["The learned potential PET-OMat, first guess at the structure, which DFT may not use (6 atoms): 12 s on 4 vCPUs (AMD EPYC).", "The learned potential PET-OMat, screening and relaxations of candidate slabs, 3 runs (at most 96 atoms): from 37 s (1 face) to 2.4 min (12 faces) on 16 vCPUs (AMD EPYC), summing to 3.6 min.", "Our DFT code, r²SCAN+rVV10 relaxation in a fixed cell (12 atoms, 81 k-points, spin-polarised, cell with vacuum, 4 steps): 62 s on 4 vCPUs (Intel Xeon 6975P-C).", "Our DFT code, r²SCAN+rVV10 relaxation in a fixed cell (12 atoms, 81 k-points, spin-polarised, cell with vacuum, 4 steps): 5 s on one H100 GPU.", "Our DFT code, r²SCAN+rVV10 single point, 4 runs: from 41 s (12 atoms, 169 k-points, cell with vacuum) to 3.9 min (6 atoms, 1,352 k-points, spin-polarised) on 4 vCPUs, summing to 7.5 min.", "Our DFT code, r²SCAN+rVV10 relaxation in a fixed cell, 3 runs (spin-polarised, cell with vacuum): from 18 min (18 atoms, 45 k-points, 4 steps) to 39 min (24 atoms, 36 k-points, 5 steps) on 16 vCPUs (AMD EPYC), summing to 90 min.", "Our DFT code, r²SCAN+rVV10 relaxation in a fixed cell (36 atoms, 27 k-points, spin-polarised, cell with vacuum, 9 steps): 97 min on 32 vCPUs (AMD EPYC).", "Our DFT code, r²SCAN+rVV10 single point, 13 runs (spin-polarised): from 2.1 min (6 atoms, 1,560 k-points) to 13 min (36 atoms, 52 k-points, cell with vacuum) on 16 vCPUs, summing to 68 min.", "Our DFT code, r²SCAN+rVV10 relaxation in a fixed cell, with its SCF unconverged (36 atoms, 27 k-points, spin-polarised, cell with vacuum): 20 min on 16 vCPUs (AMD EPYC).", "Our DFT code, r²SCAN+rVV10 relaxation in a fixed cell (48 atoms, 18 k-points, spin-polarised, cell with vacuum, 6 steps): 4.5 min on 16 vCPUs (AMD EPYC).", "Together these used 102 vCPU-hours and 5 s of an H100.", "These runs were for 6 cuts of its faces together."]}}